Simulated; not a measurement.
{"formula": "K2Zn2Te2S", "space_group": "C2/m", "property": "effective masses", "method": {"name": "r²SCAN+rVV10 without spin–orbit coupling or phonons, as the bare bands' conductivity masses, averaged over each edge's carriers at 300 K", "program": "The DFT code and BoltzTraP2 26.3.1", "known_error": "In our tests against HSE06 with spin–orbit coupling, r²SCAN's mean masses were 8% off for the electrons of 12 semiconductors and 13% off for the holes of nine, which were mostly too light."}, "notes": ["A carrier's mass is the harmonic mean over directions.", "The distance to the next band is the least at one k-point, among the states within 0.1 eV of the edge.", "Spin–orbit coupling on its heavy atoms can change the masses markedly.", "Coordinates of k are in the reciprocal axes of the conventional cell.", "The remaining notes are on the crystal's structure and ground state.", "The gap in r²SCAN+rVV10 is typically 20 to 30% too narrow, by our tests.", "With spin–orbit coupling a gap in r²SCAN+rVV10 is usually too narrow, so it needn't be nearer the real one than the gap without."], "structure": {"cell": {"a": 13.648, "b": 4.304, "c": 8.089, "beta": 121.46}, "sites": [["K", "4i", 0.4453, 0, 0.6892], ["Zn", "4i", 0.1846, 0, 0.0706], ["Te", "4i", 0.1908, 0, 0.7358], ["S", "2a", 0, 0, 0]], "relaxed_in": "r²SCAN+rVV10", "starting_structure": "a calculated one from the Alexandria database"}, "values": {"electron_mass_mₑ": 0.34, "electron_masses_by_direction_mₑ": {"along b": 0.17, "at 12° from the normal to the bc plane": 0.46, "at 12° from c": 1.6}, "electron_density_of_states_mass_mₑ": 0.72, "effective_density_of_conduction_states_at_300_K_per_cm3": 1.5e+19, "conduction_bottom_at": "near k = (1.13, 0, −0.2)", "distance_to_the_next_conduction_band_eV": 1.28, "hole_mass_mₑ": 0.65, "hole_masses_by_direction_mₑ": {"along b": 0.24, "at 9° from [10−1]": 3.7, "at 24° from [101]": 6.3}, "hole_density_of_states_mass_mₑ": 1.8, "effective_density_of_valence_states_at_300_K_per_cm3": 6.2e+19, "valence_top_at": "Γ", "distance_to_the_next_valence_band_eV": 0.15}, "ground_state": {"method": "r²SCAN+rVV10", "program": "dft", "energy_above_hull_meV_per_atom": 39, "magnetic_order": "none"}, "run_times": {"this_property": ["r²SCAN+rVV10 single point with band energies, 2 runs (7 atoms, 48 k-points): 10 s (bands at 1 k-point) and 11 s (bands at 85 k-points) on 4 vCPUs.", "r²SCAN+rVV10 single point with band energies, 4 runs (7 atoms, 48 k-points): from 10 s (bands at 246 k-points) to 17 s (bands at 266 k-points) on 16 vCPUs (Intel Xeon), summing to 52 s.", "BoltzTraP2, band interpolation and Boltzmann transport (7 atoms, 4 bands, 557 irreducible k-points): 6 s on 4 vCPUs (AMD EPYC).", "Together these used 16 vCPU-minutes."]}}